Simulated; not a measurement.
{"formula": "Ag4Ni3Sb2O10", "space_group": "C2/m", "property": "refractive index and optical absorption", "method": {"name": "r²SCAN+U by independent particles, moved to HSE06's gap, without excitons, local fields, phonons or spin–orbit coupling", "program": "dft", "known_error": "We have no test on magnets, and in our tests on 54 other crystals with direct gaps over 1.2 eV, it missed the refractive index measured below the gap by 3% on average."}, "notes": ["In a magnet one shift for all transitions is crude, and those within an ion's own shell, which colour many such crystals, are missing. If p, d or f levels of Sb form a band edge, spin–orbit coupling mixes them, which can brighten a weak or forbidden transition, though not one that parity forbids, and can shrink the spread between polarisations.", "The onsets share the error of HSE06's gap. In our tests on 44 magnetic insulators of 3d metals, HSE06 missed the measured gap, mostly an edge of absorption, by 0.7 eV on average, and was usually too wide.", "The remaining notes are on the crystal's structure and ground state.", "In our tests on oxides of divalent Mn or Ni, the gap in r²SCAN with a U was mostly too narrow, by up to 1.8 eV.", "r²SCAN+U can choose the wrong magnetic order, or give one to a crystal that really has none."], "values": {"refractive_index_at_long_wavelengths": 2.12, "electronic_permittivity": 4.49, "refractive_index_at_589_nm": 2.2, "refractive_index_at_589_nm_by_polarisation": {"perpendicular to the ab plane": 2.14, "along b": 2.22, "along a": 2.23}, "birefringence_at_long_wavelengths": 0.069, "birefringence_at_589_nm": 0.084, "abbe_number": null, "onset_of_direct_absorption_at_1_per_μm_eV": 3.42, "onset_above_band_gap_eV": 1.38, "onset_of_direct_absorption_at_10_per_μm_eV": 4.36, "direct_absorption_at_589_nm_per_μm": 0, "efficiency_of_an_ideal_solar_cell_0.5_μm_thick_by_direct_absorption_percent": 2.0}, "structure": {"cell": {"a": 5.312, "b": 15.271, "c": 6.505, "beta": 105.9}, "sites": [["Ag", "4g", 0, 0.1002, 0], ["Ag", "4g", 0, 0.3019, 0], ["Ni", "2c", 0, 0, 0.5], ["Ni", "4h", 0, 0.1999, 0.5], ["Sb", "4h", 0, 0.3992, 0.5], ["O", "4i", 0.3996, 0, 0.6651], ["O", "8j", 0.1065, 0.3039, 0.334], ["O", "8j", 0.1238, 0.1, 0.3352]], "relaxed_in": "r²SCAN+U (U = 2.4 eV on Ni)", "starting_structure": "a guess, made by putting other elements into another crystal's structure, and relaxing or resizing it with learned potentials"}, "ground_state": {"method": "r²SCAN+U", "program": "dft", "energy_above_hull_meV_per_atom": 0, "magnetic_order": "antiferromagnetic"}, "notes_on_the_results": {"notes": ["Every transition is moved up by 0.92 eV, which makes the least direct gap 2.04 eV, as in HSE06. That is also its band gap.", "The transition across r²SCAN+U's least direct gap is forbidden or nearly so: its Kane energy 2|p|²/m is under 0.01 eV. The first transition at that point whose mean Kane energy is 1 eV or more lies 2.38 eV higher.", "Direct absorption that is under 1 per μm, but can still matter in a thick piece, begins at the least direct gap of 2.04 eV.", "Some polarisation reaches 1 per μm at 3.31 eV, and at 3.58 eV all of them do, a spread of 0.27 eV. The first polarisation lies nearly perpendicular to the bc plane and the last along c, 82° apart.", "Up to 9 eV, the mean ε₂, smoothed by 0.1 eV, has a peak of 6.5 at 5.5 eV.", "The mean index rises by 0.0636 from 656 to 486 nm, for an Abbe number of 18.8, which doesn't count, since the crystal absorbs at or near those wavelengths.", "Sunlight (AM1.5G) offers 13.6 mA/cm² above the band gap of 2.04 eV, of which a film 500 nm thick on a mirror, with no reflection at its front, absorbs 1.3. With only the radiative loss of a perfect absorber with that gap, a film's efficiency would be 2.0%."]}, "run_times": {"this_property": ["HSE06 single point with band energies (38 atoms, 18 k-points, bands at 6 k-points, spin-polarised): 1.7 min on 32 vCPUs (AMD EPYC).", "r²SCAN+U single point with independent-particle optics (38 atoms, 96 k-points, 360 bands, k·p interpolation between the k-points, spin-polarised): 5.4 min on 16 vCPUs (AMD EPYC).", "r²SCAN+U single point with independent-particle optics (38 atoms, 96 k-points, 1 k-point for the optics, 78 empty bands, spin-polarised): 2.3 min on 16 vCPUs (AMD EPYC).", "Together these used 2.9 vCPU-hours."]}}